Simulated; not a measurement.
{"formula": "Sr4V3O10", "space_group": "Immm", "property": "core-level binding energy in X-ray photoemission", "of": {"line": "V 2p3/2"}, "method": {"name": "r²SCAN+U (U = 1 eV on V) without the valence electrons' spin–orbit coupling, with a core electron lifted to the Fermi level on one atom in a supercell of 102 atoms, and the valence electrons relaxed (ΔSCF)", "program": "dft", "known_error": "We have set no line with a U against a measurement. Without one, r²SCAN's own energies in crystals with a gap were usually too high, by up to 1.3 eV for a 1s line and 3.8 for others."}, "notes": ["Whether the hole leaves its atom in the same spin state wasn't checked.", "The sites of V are numbered as the structure lists them, and a value without a site is the mean over its atoms.", "The energies are the calculation's own, with no measured line to set their scale. In the supercell, the DFT code's search for a lower state of the electrons was off. Satellites, vibrations and surfaces are left out.", "The remaining notes are on the crystal's structure and ground state.", "r²SCAN+U can choose the wrong magnetic order, or give one to a crystal that really has none.", "A U can give moments to a compound with one d electron that really has none, as it does the metal SrVO₃, and VO₂, whose ions really pair.", "With a U, an order of the d orbitals can distort a crystal far more than it really does."], "caution": "Some of these results are doubtful; see the notes after them.", "structure": {"cell": {"a": 3.845, "b": 3.898, "c": 27.657}, "sites": [["Sr", "4i", 0, 0, 0.2988], ["Sr", "4i", 0, 0, 0.4307], ["V", "2a", 0, 0, 0], ["V", "4i", 0, 0, 0.1389], ["O", "2b", 0, 0.5, 0.5], ["O", "2d", 0.5, 0, 0.5], ["O", "4i", 0, 0, 0.0718], ["O", "4i", 0, 0, 0.2078], ["O", "4j", 0.5, 0, 0.1389], ["O", "4j", 0.5, 0, 0.3609]], "relaxed_in": "r²SCAN+U (U = 1 eV on V)", "starting_structure": "a calculated one from the Materials Project"}, "values": {"binding_energy_from_the_fermi_level_eV": 515.36, "binding_energy_from_the_fermi_level_by_site_eV": {"V1": 514.92, "V2": 515.58}, "counted_from": "the Fermi level"}, "ground_state": {"method": "r²SCAN+U", "program": "dft", "energy_above_hull_meV_per_atom": 10, "magnetic_order": "antiferromagnetic", "kind_of_order_is_decided_in_this_method": false}, "notes_on_the_results": {"notes": ["The spins were started in the crystal's antiferromagnetic order. The calculated moment on V, if it is real, would split the line into a multiplet. The hole's spin is lined up with it in the cheaper way, and only that one energy is given.", "A magnetic oxide or halide that has no gap here may be a false metal, whose orbitals can rearrange throughout the supercell once the hole lowers the symmetry, and so make the hole too cheap. A cell of 34 atoms gives the same cost within 0.3 eV, which shows no sign of such a rearrangement. It doesn't tell whether the real crystal has a gap.", "The DFT code warns that with a hole the electrons may not have ended in the intended state or in the lowest, so that energy is less sure.", "The remaining notes are on the crystal's structure and ground state.", "The crystal's structure is within 0.1 Å of space group I4/mmm.", "The crystal's relaxation began in space group I4/mmm with 17 atoms in the primitive cell, and didn't keep that symmetry.", "The magnetic order is undecided, since the states that were compared may fill their orbitals differently.", "The crystal comes out as a metal with its U, which suits insulators: a U favours moments, and an order of charges or orbitals that would open a gap can be missed."]}, "run_times": {"this_property": ["r²SCAN+U single point, 2 runs (34 atoms, 60 k-points, spin-polarised): 25 to 30 s each on 16 vCPUs (AMD EPYC).", "r²SCAN+U ΔSCF core-level binding energy from a ground state and a core-hole run, 4 runs (spin-polarised): from 2.3 min (34 atoms, 60 k-points) to 25 min (102 atoms, 20 k-points) on 16 vCPUs (AMD EPYC), summing to 38 min.", "r²SCAN single point (34 atoms, 60 k-points, spin-polarised): 50 s on 16 vCPUs (AMD EPYC).", "r²SCAN ΔSCF core-level binding energy from a ground state and a core-hole run, 2 runs (102 atoms, 20 k-points, spin-polarised): 8.3 to 19 min each on 16 vCPUs (AMD EPYC).", "Together these used 18 vCPU-hours."]}}